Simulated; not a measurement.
{"material": "amorphous GeMgO₃ on GaN", "family": "amorphous insulators on GaN and silicon carbide", "design": {"channel": "GaN", "host": "Ge", "guest": "Mg", "share": 0.5, "nitrogen": 0}, "what": "one periodic stack of amorphous GeMgO₃ and GaN(0001), with two interfaces", "formula": "Ga120Mg25Ge25H18N120O84", "method": "Quenched from the melt with the learned potential PET-MAD, and partly relaxed in r²SCAN with the channel's inner planes held. The barriers use this stack's line-up, HSE06 edges for the channel, and dielectric-dependent PBE0 edges for the vibrating glass. The channel is two mirrored halves, whose backs are capped with hydrogen and face each other across a gap.", "check_against_measurements": {"summary": "Barriers for holes were compared with 18 photoemission values from three groups, mostly of simple oxides on GaN. A change of insulator within one group's values was 0.63 eV off, against 1.03 eV for predicting no change, but among the metal oxides alone it was hardly better than predicting no change. Barriers for electrons failed the same check (1.6 eV off, no better than no change), and oxynitrides, the interface's own dipole and the other properties are unchecked.", "properties": {"barrier for holes": {"bar": "missed, with an error in a change of 0.63 eV, where 0.5 was allowed and predicting no change gives 1.03", "least_change_taken_as_resolved": "0.65 eV"}}, "failed": {"barrier for electrons": "an error in a change of 1.63 eV, against a bar of 0.50 and 1.60 for predicting no change"}}, "known_limit": "Against 12 measured cases on GaN and SiC, ten of this method's conduction edges were within about 0.8 eV, as often high as low. MgO's was about 3 eV too low, and that of an oxide of Al and Ti 1.5 eV too high. So a change in the barrier for electrons between insulators was no better than predicting none.", "caveats": ["By our own rule, a cell is partly crystallised if its cations' strongest Bragg peak is over half a perfect crystal's. Glassy ones have 0.15 to 0.4 of it, and some lie between.", "The hybrid's gaps of these glasses can miss those of real films by about 2 eV either way. Silica's is 9.9 eV against a measured 8.9 (Afanas'ev and Stesmans, 2000), and MgO's barriers on GaN are 2.3 eV for holes and 0.1 for electrons, against a measured 1.2 and 2.8 (Supardan and colleagues, 2019)."], "against_photoemission": "This very pair wasn't compared. In the check's MgO on GaN, the insulator's conduction edge over the channel's valence edge is 2.91 eV below one group's measured value, and the barrier for holes is 1.12 eV above one group's measured value. This design may miss by another amount.", "quench_ps": 14.4, "partly_crystallised": false, "strongest_bragg_peak_of_the_cations": 0.256, "barriers_ev": {"electrons": 1.204, "holes": 1.566}, "r2scan_gap_at_one_k_point_ev": 1.989, "largest_force_left_ev_angstrom": 0.111, "structure_from_learned_potential": {"lattice_angstrom": [[9.567, 5.524, 0.0], [-9.567, 5.524, 0.0], [0.0, 0.0, 46.669]], "sites_fractional": [["Ga", 0.0036, 0.5024, 0.6015], ["Ga", 0.1655, 0.8357, 0.6], ["Ga", 0.9907, 0.9994, 0.604], ["Ga", 0.1722, 0.3367, 0.6041], ["Ga", 0.3328, 0.6685, 0.599], ["Ga", 0.3332, 0.1658, 0.6016], ["Ga", 0.5046, 0.5014, 0.6003], ["Ga", 0.6613, 0.8274, 0.6012], ["Ga", 0.4967, 0.9977, 0.5993], ["Ga", 0.6721, 0.339, 0.6013], ["Ga", 0.8374, 0.6704, 0.6002], ["Ga", 0.8312, 0.1636, 0.6003], ["N", 0.1649, 0.6673, 0.5863], ["N", 0.333, 0.0028, 0.5864], ["N", 0.1627, 0.1658, 0.5897], ["N", 0.3358, 0.5007, 0.5879], ["N", 0.5001, 0.8335, 0.5862], ["N", 0.5026, 0.3339, 0.5878], ["N", 0.6683, 0.6656, 0.5869], ["N", 0.8269, 0.9955, 0.5872], ["N", 0.6654, 0.1681, 0.5878], ["N", 0.8373, 0.5025, 0.5872], ["N", 0.0004, 0.84, 0.5879], ["N", 0.0034, 0.3324, 0.5891], ["Ga", 0.1659, 0.6666, 0.5451], ["Ga", 0.3332, 0.0007, 0.5452], ["Ga", 0.1654, 0.1663, 0.5469], ["Ga", 0.3332, 0.4995, 0.5457], ["Ga", 0.5005, 0.8335, 0.545], ["Ga", 0.5005, 0.3331, 0.5458], ["Ga", 0.6669, 0.6666, 0.5453], ["Ga", 0.8328, 0.999, 0.5457], ["Ga", 0.6665, 0.167, 0.5457], ["Ga", 0.834, 0.5002, 0.5456], ["Ga", 0.0002, 0.835, 0.5459], ["Ga", 0.0012, 0.3335, 0.5464], ["N", 0.0, 0.5, 0.5318], ["N", 0.1667, 0.8333, 0.5318], ["N", 0.0, 0.0, 0.5318], ["N", 0.1667, 0.3333, 0.5318], ["N", 0.3333, 0.6667, 0.5318], ["N", 0.3333, 0.1667, 0.5318], ["N", 0.5, 0.5, 0.5318], ["N", 0.6667, 0.8333, 0.5318], ["N", 0.5, 0.0, 0.5318], ["N", 0.6667, 0.3333, 0.5318], ["N", 0.8333, 0.6667, 0.5318], ["N", 0.8333, 0.1667, 0.5318], ["Ga", 0.0, 0.5, 0.4899], ["Ga", 0.1667, 0.8333, 0.4899], ["Ga", 0.0, 0.0, 0.4899], ["Ga", 0.1667, 0.3333, 0.4899], ["Ga", 0.3333, 0.6667, 0.4899], ["Ga", 0.3333, 0.1667, 0.4899], ["Ga", 0.5, 0.5, 0.4899], ["Ga", 0.6667, 0.8333, 0.4899], ["Ga", 0.5, 0.0, 0.4899], ["Ga", 0.6667, 0.3333, 0.4899], ["Ga", 0.8333, 0.6667, 0.4899], ["Ga", 0.8333, 0.1667, 0.4899], ["N", 0.1667, 0.6667, 0.4762], ["N", 0.3333, 1.0, 0.4762], ["N", 0.1667, 0.1667, 0.4762], ["N", 0.3333, 0.5, 0.4762], ["N", 0.5, 0.8333, 0.4762], ["N", 0.5, 0.3333, 0.4762], ["N", 0.6667, 0.6667, 0.4762], ["N", 0.8333, 1.0, 0.4762], ["N", 0.6667, 0.1667, 0.4762], ["N", 0.8333, 0.5, 0.4762], ["N", 0.0, 0.8333, 0.4762], ["N", 1.0, 0.3333, 0.4762], ["Ga", 0.1667, 0.6667, 0.4343], ["Ga", 0.3333, 1.0, 0.4343], ["Ga", 0.1667, 0.1667, 0.4343], ["Ga", 0.3333, 0.5, 0.4343], ["Ga", 0.5, 0.8333, 0.4343], ["Ga", 0.5, 0.3333, 0.4343], ["Ga", 0.6667, 0.6667, 0.4343], ["Ga", 0.8333, 1.0, 0.4343], ["Ga", 0.6667, 0.1667, 0.4343], ["Ga", 0.8333, 0.5, 0.4343], ["Ga", 0.0, 0.8333, 0.4343], ["Ga", 1.0, 0.3333, 0.4343], ["N", 0.0, 0.5, 0.4205], ["N", 0.1667, 0.8333, 0.4205], ["N", 0.0, 0.0, 0.4205], ["N", 0.1667, 0.3333, 0.4205], ["N", 0.3333, 0.6667, 0.4205], ["N", 0.3333, 0.1667, 0.4205], ["N", 0.5, 0.5, 0.4205], ["N", 0.6667, 0.8333, 0.4205], ["N", 0.5, 0.0, 0.4205], ["N", 0.6667, 0.3333, 0.4205], ["N", 0.8333, 0.6667, 0.4205], ["N", 0.8333, 0.1667, 0.4205], ["Ga", 0.0, 0.5, 0.3786], ["Ga", 0.1667, 0.8333, 0.3786], ["Ga", 0.0, 0.0, 0.3786], ["Ga", 0.1667, 0.3333, 0.3786], ["Ga", 0.3333, 0.6667, 0.3786], ["Ga", 0.3333, 0.1667, 0.3786], ["Ga", 0.5, 0.5, 0.3786], ["Ga", 0.6667, 0.8333, 0.3786], ["Ga", 0.5, 0.0, 0.3786], ["Ga", 0.6667, 0.3333, 0.3786], ["Ga", 0.8333, 0.6667, 0.3786], ["Ga", 0.8333, 0.1667, 0.3786], ["N", 0.1667, 0.6667, 0.3649], ["N", 0.3333, 1.0, 0.3649], ["N", 0.1667, 0.1667, 0.3649], ["N", 0.3333, 0.5, 0.3649], ["N", 0.5, 0.8333, 0.3649], ["N", 0.5, 0.3333, 0.3649], ["N", 0.6667, 0.6667, 0.3649], ["N", 0.8333, 1.0, 0.3649], ["N", 0.6667, 0.1667, 0.3649], ["N", 0.8333, 0.5, 0.3649], ["N", 0.0, 0.8333, 0.3649], ["N", 1.0, 0.3333, 0.3649], ["H", 0.3333, 1.0, 0.343], ["H", 0.1667, 0.1667, 0.343], ["H", 0.3333, 0.5, 0.343], ["H", 0.5, 0.8333, 0.343], ["H", 0.6667, 0.6667, 0.343], ["H", 0.6667, 0.1667, 0.343], ["H", 0.8333, 0.5, 0.343], ["H", 0.0, 0.8333, 0.343], ["H", 1.0, 0.3333, 0.343], ["Ga", 0.003, 0.5002, 0.0006], ["Ga", 0.1727, 0.8343, 0.0002], ["Ga", 0.0082, 0.9987, 0.9995], ["Ga", 0.1676, 0.3279, 0.0006], ["Ga", 0.3373, 0.6671, 1.0], ["Ga", 0.3361, 0.1704, 0.9997], ["Ga", 0.5028, 0.4984, 0.0004], ["Ga", 0.6705, 0.832, 0.9998], ["Ga", 0.5024, 0.9987, 0.0012], ["Ga", 0.6678, 0.3332, 0.0018], ["Ga", 0.8397, 0.6688, 0.9989], ["Ga", 0.8368, 0.1662, 0.0031], ["N", 0.1711, 0.667, 0.0134], ["N", 0.3374, 0.0023, 0.0133], ["N", 0.1675, 0.1647, 0.0147], ["N", 0.3338, 0.4979, 0.013], ["N", 0.5038, 0.8335, 0.0142], ["N", 0.5039, 0.3354, 0.0147], ["N", 0.6713, 0.6656, 0.0136], ["N", 0.8386, 0.9986, 0.0126], ["N", 0.6688, 0.1654, 0.0145], ["N", 0.8359, 0.5001, 0.0133], ["N", 0.0055, 0.8326, 0.0142], ["N", 0.0029, 0.3331, 0.0147], ["Ga", 0.1675, 0.667, 0.0555], ["Ga", 0.3336, 0.0006, 0.0554], ["Ga", 0.1666, 0.1661, 0.0559], ["Ga", 0.3334, 0.4997, 0.0553], ["Ga", 0.5006, 0.8333, 0.0558], ["Ga", 0.5001, 0.3337, 0.056], ["Ga", 0.6677, 0.6663, 0.0553], ["Ga", 0.8343, 0.999, 0.0554], ["Ga", 0.6665, 0.1665, 0.0563], ["Ga", 0.8338, 0.5007, 0.0554], ["Ga", 0.0006, 0.8332, 0.0556], ["Ga", 0.001, 0.3339, 0.0562], ["N", 0.0, 0.5, 0.0694], ["N", 0.1667, 0.8333, 0.0694], ["N", 0.0, 0.0, 0.0694], ["N", 0.1667, 0.3333, 0.0694], ["N", 0.3333, 0.6667, 0.0694], ["N", 0.3333, 0.1667, 0.0694], ["N", 0.5, 0.5, 0.0694], ["N", 0.6667, 0.8333, 0.0694], ["N", 0.5, 0.0, 0.0694], ["N", 0.6667, 0.3333, 0.0694], ["N", 0.8333, 0.6667, 0.0694], ["N", 0.8333, 0.1667, 0.0694], ["Ga", 0.0, 0.5, 0.1113], ["Ga", 0.1667, 0.8333, 0.1113], ["Ga", 0.0, 0.0, 0.1113], ["Ga", 0.1667, 0.3333, 0.1113], ["Ga", 0.3333, 0.6667, 0.1113], ["Ga", 0.3333, 0.1667, 0.1113], ["Ga", 0.5, 0.5, 0.1113], ["Ga", 0.6667, 0.8333, 0.1113], ["Ga", 0.5, 0.0, 0.1113], ["Ga", 0.6667, 0.3333, 0.1113], ["Ga", 0.8333, 0.6667, 0.1113], ["Ga", 0.8333, 0.1667, 0.1113], ["N", 0.1667, 0.6667, 0.125], ["N", 0.3333, 1.0, 0.125], ["N", 0.1667, 0.1667, 0.125], ["N", 0.3333, 0.5, 0.125], ["N", 0.5, 0.8333, 0.125], ["N", 0.5, 0.3333, 0.125], ["N", 0.6667, 0.6667, 0.125], ["N", 0.8333, 1.0, 0.125], ["N", 0.6667, 0.1667, 0.125], ["N", 0.8333, 0.5, 0.125], ["N", 0.0, 0.8333, 0.125], ["N", 1.0, 0.3333, 0.125], ["Ga", 0.1667, 0.6667, 0.167], ["Ga", 0.3333, 1.0, 0.167], ["Ga", 0.1667, 0.1667, 0.167], ["Ga", 0.3333, 0.5, 0.167], ["Ga", 0.5, 0.8333, 0.167], ["Ga", 0.5, 0.3333, 0.167], ["Ga", 0.6667, 0.6667, 0.167], ["Ga", 0.8333, 1.0, 0.167], ["Ga", 0.6667, 0.1667, 0.167], ["Ga", 0.8333, 0.5, 0.167], ["Ga", 0.0, 0.8333, 0.167], ["Ga", 1.0, 0.3333, 0.167], ["N", 0.0, 0.5, 0.1807], ["N", 0.1667, 0.8333, 0.1807], ["N", 0.0, 0.0, 0.1807], ["N", 0.1667, 0.3333, 0.1807], ["N", 0.3333, 0.6667, 0.1807], ["N", 0.3333, 0.1667, 0.1807], ["N", 0.5, 0.5, 0.1807], ["N", 0.6667, 0.8333, 0.1807], ["N", 0.5, 0.0, 0.1807], ["N", 0.6667, 0.3333, 0.1807], ["N", 0.8333, 0.6667, 0.1807], ["N", 0.8333, 0.1667, 0.1807], ["Ga", 0.0, 0.5, 0.2226], ["Ga", 0.1667, 0.8333, 0.2226], ["Ga", 0.0, 0.0, 0.2226], ["Ga", 0.1667, 0.3333, 0.2226], ["Ga", 0.3333, 0.6667, 0.2226], ["Ga", 0.3333, 0.1667, 0.2226], ["Ga", 0.5, 0.5, 0.2226], ["Ga", 0.6667, 0.8333, 0.2226], ["Ga", 0.5, 0.0, 0.2226], ["Ga", 0.6667, 0.3333, 0.2226], ["Ga", 0.8333, 0.6667, 0.2226], ["Ga", 0.8333, 0.1667, 0.2226], ["N", 0.1667, 0.6667, 0.2363], ["N", 0.3333, 1.0, 0.2363], ["N", 0.1667, 0.1667, 0.2363], ["N", 0.3333, 0.5, 0.2363], ["N", 0.5, 0.8333, 0.2363], ["N", 0.5, 0.3333, 0.2363], ["N", 0.6667, 0.6667, 0.2363], ["N", 0.8333, 1.0, 0.2363], ["N", 0.6667, 0.1667, 0.2363], ["N", 0.8333, 0.5, 0.2363], ["N", 0.0, 0.8333, 0.2363], ["N", 1.0, 0.3333, 0.2363], ["H", 0.3333, 1.0, 0.2582], ["H", 0.1667, 0.1667, 0.2582], ["H", 0.3333, 0.5, 0.2582], ["H", 0.5, 0.8333, 0.2582], ["H", 0.6667, 0.6667, 0.2582], ["H", 0.6667, 0.1667, 0.2582], ["H", 0.8333, 0.5, 0.2582], ["H", 0.0, 0.8333, 0.2582], ["H", 1.0, 0.3333, 0.2582], ["O", 0.285, 0.7677, 0.6867], ["Ge", 0.5444, 0.9544, 0.8047], ["Mg", 0.7473, 0.7246, 0.7317], ["O", 0.7702, 0.1545, 0.7293], ["O", 0.4908, 0.648, 0.9109], ["O", 0.1216, 0.6499, 0.7437], ["O", 0.3857, 0.5015, 0.8078], ["O", 0.2379, 0.8474, 0.8067], ["O", 0.0115, 0.4976, 0.6412], ["O", 0.0459, 0.1115, 0.9044], ["O", 0.5338, 0.0968, 0.6929], ["O", 0.1353, 0.6033, 0.8408], ["O", 0.2462, 0.6759, 0.9034], ["O", 0.8552, 0.1601, 0.8678], ["O", 0.63, 0.9903, 0.8374], ["O", 0.289, 0.3095, 0.7571], ["Mg", 0.5857, 0.5828, 0.7929], ["O", 0.9538, 0.7174, 0.8483], ["O", 0.7037, 0.1949, 0.9125], ["Ge", 0.8839, 0.7213, 0.6733], ["Mg", 0.3377, 0.8324, 0.9363], ["O", 0.1815, 0.8459, 0.6387], ["O", 0.5959, 0.5241, 0.7413], ["Ge", 0.247, 0.3823, 0.7856], ["O", 0.4449, 0.682, 0.8575], ["Ge", 0.1056, 0.7476, 0.8316], ["Mg", 0.4124, 0.1614, 0.7071], ["O", 0.9383, 0.984, 0.6427], ["O", 0.0427, 0.9888, 0.9605], ["O", 0.4274, 0.5842, 0.6867], ["O", 0.3492, 0.1909, 0.6406], ["Ge", 0.6199, 0.0247, 0.7118], ["O", 0.1104, 0.4519, 0.7026], ["Ge", 0.9589, 0.62, 0.7604], ["O", 0.8785, 0.9494, 0.7403], ["O", 0.2173, 0.9237, 0.8544], ["Ge", 0.0524, 0.0672, 0.8101], ["Ge", 0.1502, 0.5044, 0.7407], ["O", 0.8991, 0.4975, 0.8885], ["O", 0.8376, 0.6546, 0.6389], ["Ge", 0.8078, 0.9304, 0.7745], ["O", 0.2196, 0.3676, 0.6444], ["O", 0.4806, 0.451, 0.8634], ["O", 0.1663, 0.2581, 0.8136], ["Ge", 0.3066, 0.0254, 0.8229], ["O", 0.0348, 0.8358, 0.9091], ["Mg", 0.8242, 0.1361, 0.827], ["O", 0.7153, 0.6937, 0.6877], ["Ge", 0.7358, 0.3525, 0.8925], ["O", 0.251, 0.0088, 0.7305], ["Mg", 0.2389, 0.5544, 0.6706], ["O", 0.3155, 0.175, 0.9041], ["Mg", 0.0935, 0.5165, 0.8825], ["O", 0.1822, 0.835, 0.9597], ["O", 0.4784, 0.982, 0.6392], ["O", 0.6291, 0.7863, 0.6397], ["O", 0.3707, 0.6896, 0.9603], ["Ge", 0.8601, 0.4477, 0.6612], ["O", 0.6854, 0.0085, 0.7798], ["Ge", 0.3517, 0.3329, 0.657], ["O", 0.6406, 0.2501, 0.8626], ["O", 0.5118, 0.2381, 0.7446], ["Mg", 0.1839, 0.1619, 0.9363], ["O", 0.9836, 0.6189, 0.7973], ["Mg", 0.3186, 0.6361, 0.821], ["Ge", 0.0166, 0.2232, 0.8843], ["O", 0.6628, 0.8143, 0.9607], ["O", 0.6185, 0.3954, 0.9068], ["O", 0.5044, 0.5126, 0.9602], ["Mg", 0.6208, 0.2754, 0.8198], ["Mg", 0.8274, 0.2172, 0.7692], ["O", 0.8145, 0.2894, 0.8079], ["Ge", 0.9377, 0.2805, 0.7081], ["O", 0.6153, 0.4163, 0.7934], ["O", 0.7015, 0.3416, 0.6412], ["O", 0.3739, 0.3091, 0.6931], ["O", 0.999, 0.3316, 0.7452], ["Ge", 0.321, 0.8339, 0.6525], ["O", 0.0185, 0.024, 0.8468], ["Ge", 0.0262, 0.832, 0.946], ["Mg", 0.8535, 0.8164, 0.8397], ["Mg", 0.4048, 0.4544, 0.7224], ["O", 0.643, 0.3037, 0.9621], ["O", 0.8163, 0.446, 0.7522], ["O", 0.1986, 0.0536, 0.7958], ["Mg", 0.3034, 0.3525, 0.844], ["O", 0.7417, 0.7224, 0.8787], ["Mg", 0.9958, 0.4602, 0.8114], ["Ge", 0.5144, 0.6692, 0.9476], ["O", 0.8265, 0.3058, 0.6842], ["Ge", 0.0021, 0.3354, 0.9479], ["O", 0.4965, 0.908, 0.9012], ["O", 0.324, 0.6842, 0.6379], ["Ge", 0.637, 0.4025, 0.7564], ["O", 0.1495, 0.3687, 0.8659], ["O", 0.978, 0.1659, 0.6894], ["O", 0.5096, 0.4914, 0.6419], ["Ge", 0.415, 0.7328, 0.8913], ["O", 0.4798, 0.0755, 0.804], ["O", 0.6604, 0.6922, 0.8264], ["Mg", 0.6416, 0.1494, 0.6575], ["O", 0.0073, 0.3438, 0.9111], ["O", 0.4347, 0.7836, 0.7951], ["O", 0.7996, 0.137, 0.6393], ["Ge", 0.856, 0.0515, 0.6638], ["Ge", 0.5715, 0.6528, 0.6642], ["O", 0.8292, 0.1902, 0.9618], ["O", 0.1518, 0.4752, 0.7854], ["Ge", 0.5851, 0.6291, 0.8599], ["Mg", 0.6454, 0.0626, 0.877], ["O", 0.006, 0.8688, 0.6888], ["Mg", 0.3217, 0.146, 0.7624], ["O", 0.8806, 0.5693, 0.6874], ["O", 0.8788, 0.6874, 0.9603], ["O", 0.3384, 0.2131, 0.963], ["Mg", 0.4654, 0.2721, 0.8769], ["O", 0.3873, 0.1993, 0.8377], ["O", 0.3309, 0.5669, 0.743], ["O", 0.6564, 0.7567, 0.7668], ["O", 0.1228, 0.2909, 0.9612], ["O", 0.6946, 0.9673, 0.6844], ["Mg", 0.0426, 0.9313, 0.7273], ["Mg", 0.8861, 0.6735, 0.888], ["Mg", 0.1417, 0.0158, 0.8827], ["Mg", 0.4921, 0.3367, 0.9391], ["O", 0.9283, 0.1114, 0.7928], ["O", 0.0136, 0.4848, 0.9616], ["O", 0.9082, 0.8864, 0.7991], ["O", 0.519, 0.0087, 0.9603], ["Mg", 0.2827, 0.8473, 0.7232], ["Ge", 0.6619, 0.1659, 0.9486], ["O", 0.4865, 0.8965, 0.7326], ["Mg", 0.4805, 0.7523, 0.7566], ["O", 0.9252, 0.7389, 0.7449]]}, "structure_after_r2scan": {"lattice_angstrom": [[9.567, 5.524, 0.0], [-9.567, 5.524, 0.0], [0.0, 0.0, 46.669]], "sites_fractional": [["Ga", 0.001, 0.5019, 0.6016], ["Ga", 0.1628, 0.8353, 0.5998], ["Ga", 0.9876, 0.9989, 0.604], ["Ga", 0.1687, 0.3357, 0.6036], ["Ga", 0.3305, 0.6679, 0.5991], ["Ga", 0.3305, 0.1652, 0.6016], ["Ga", 0.5018, 0.5006, 0.6003], ["Ga", 0.659, 0.8267, 0.6012], ["Ga", 0.4944, 0.997, 0.5993], ["Ga", 0.6694, 0.3379, 0.6011], ["Ga", 0.8344, 0.6694, 0.6003], ["Ga", 0.8284, 0.1627, 0.6003], ["N", 0.1625, 0.6666, 0.5863], ["N", 0.331, 0.0026, 0.5864], ["N", 0.1602, 0.1649, 0.5895], ["N", 0.3336, 0.5003, 0.5878], ["N", 0.498, 0.8329, 0.5862], ["N", 0.5003, 0.3335, 0.5877], ["N", 0.6657, 0.6648, 0.5868], ["N", 0.8243, 0.9949, 0.587], ["N", 0.663, 0.1673, 0.5875], ["N", 0.8353, 0.5019, 0.5872], ["N", 0.9975, 0.8392, 0.5879], ["N", 0.0004, 0.332, 0.589], ["Ga", 0.1656, 0.6665, 0.5452], ["Ga", 0.3331, 0.0008, 0.5452], ["Ga", 0.165, 0.1661, 0.5468], ["Ga", 0.3331, 0.4996, 0.5457], ["Ga", 0.5004, 0.8335, 0.545], ["Ga", 0.5002, 0.3331, 0.5458], ["Ga", 0.6666, 0.6666, 0.5453], ["Ga", 0.8324, 0.9989, 0.5457], ["Ga", 0.6662, 0.1669, 0.5457], ["Ga", 0.8339, 0.5003, 0.5456], ["Ga", 0.9997, 0.8349, 0.546], ["Ga", 0.0008, 0.3335, 0.5464], ["N", 0.0, 0.5, 0.5318], ["N", 0.1667, 0.8333, 0.5318], ["N", 0.0, 0.0, 0.5318], ["N", 0.1667, 0.3333, 0.5318], ["N", 0.3333, 0.6667, 0.5318], ["N", 0.3333, 0.1667, 0.5318], ["N", 0.5, 0.5, 0.5318], ["N", 0.6667, 0.8333, 0.5318], ["N", 0.5, 0.0, 0.5318], ["N", 0.6667, 0.3333, 0.5318], ["N", 0.8333, 0.6667, 0.5318], ["N", 0.8333, 0.1667, 0.5318], ["Ga", 0.0, 0.5, 0.4899], ["Ga", 0.1667, 0.8333, 0.4899], ["Ga", 0.0, 0.0, 0.4899], ["Ga", 0.1667, 0.3333, 0.4899], ["Ga", 0.3333, 0.6667, 0.4899], ["Ga", 0.3333, 0.1667, 0.4899], ["Ga", 0.5, 0.5, 0.4899], ["Ga", 0.6667, 0.8333, 0.4899], ["Ga", 0.5, 0.0, 0.4899], ["Ga", 0.6667, 0.3333, 0.4899], ["Ga", 0.8333, 0.6667, 0.4899], ["Ga", 0.8333, 0.1667, 0.4899], ["N", 0.1667, 0.6667, 0.4762], ["N", 0.3333, 1.0, 0.4762], ["N", 0.1667, 0.1667, 0.4762], ["N", 0.3333, 0.5, 0.4762], ["N", 0.5, 0.8333, 0.4762], ["N", 0.5, 0.3333, 0.4762], ["N", 0.6667, 0.6667, 0.4762], ["N", 0.8333, 1.0, 0.4762], ["N", 0.6667, 0.1667, 0.4762], ["N", 0.8333, 0.5, 0.4762], ["N", 0.0, 0.8333, 0.4762], ["N", 1.0, 0.3333, 0.4762], ["Ga", 0.1667, 0.6667, 0.4343], ["Ga", 0.3333, 1.0, 0.4343], ["Ga", 0.1667, 0.1667, 0.4343], ["Ga", 0.3333, 0.5, 0.4343], ["Ga", 0.5, 0.8333, 0.4343], ["Ga", 0.5, 0.3333, 0.4343], ["Ga", 0.6667, 0.6667, 0.4343], ["Ga", 0.8333, 1.0, 0.4343], ["Ga", 0.6667, 0.1667, 0.4343], ["Ga", 0.8333, 0.5, 0.4343], ["Ga", 0.0, 0.8333, 0.4343], ["Ga", 1.0, 0.3333, 0.4343], ["N", 0.0, 0.5, 0.4205], ["N", 0.1667, 0.8333, 0.4205], ["N", 0.0, 0.0, 0.4205], ["N", 0.1667, 0.3333, 0.4205], ["N", 0.3333, 0.6667, 0.4205], ["N", 0.3333, 0.1667, 0.4205], ["N", 0.5, 0.5, 0.4205], ["N", 0.6667, 0.8333, 0.4205], ["N", 0.5, 0.0, 0.4205], ["N", 0.6667, 0.3333, 0.4205], ["N", 0.8333, 0.6667, 0.4205], ["N", 0.8333, 0.1667, 0.4205], ["Ga", 0.0, 0.5, 0.3786], ["Ga", 0.1667, 0.8333, 0.3786], ["Ga", 0.0, 0.0, 0.3786], ["Ga", 0.1667, 0.3333, 0.3786], ["Ga", 0.3333, 0.6667, 0.3786], ["Ga", 0.3333, 0.1667, 0.3786], ["Ga", 0.5, 0.5, 0.3786], ["Ga", 0.6667, 0.8333, 0.3786], ["Ga", 0.5, 0.0, 0.3786], ["Ga", 0.6667, 0.3333, 0.3786], ["Ga", 0.8333, 0.6667, 0.3786], ["Ga", 0.8333, 0.1667, 0.3786], ["N", 0.1667, 0.6667, 0.3649], ["N", 0.3333, 1.0, 0.3649], ["N", 0.1667, 0.1667, 0.3649], ["N", 0.3333, 0.5, 0.3649], ["N", 0.5, 0.8333, 0.3649], ["N", 0.5, 0.3333, 0.3649], ["N", 0.6667, 0.6667, 0.3649], ["N", 0.8333, 1.0, 0.3649], ["N", 0.6667, 0.1667, 0.3649], ["N", 0.8333, 0.5, 0.3649], ["N", 0.0, 0.8333, 0.3649], ["N", 1.0, 0.3333, 0.3649], ["H", 0.3333, 1.0, 0.343], ["H", 0.1667, 0.1667, 0.343], ["H", 0.3333, 0.5, 0.343], ["H", 0.5, 0.8333, 0.343], ["H", 0.6667, 0.6667, 0.343], ["H", 0.6667, 0.1667, 0.343], ["H", 0.8333, 0.5, 0.343], ["H", 0.0, 0.8333, 0.343], ["H", 1.0, 0.3333, 0.343], ["Ga", 0.0025, 0.5012, 0.0005], ["Ga", 0.1714, 0.8347, 0.9999], ["Ga", 0.0069, 0.9988, 0.9992], ["Ga", 0.1669, 0.3276, 0.0003], ["Ga", 0.3364, 0.6673, 0.9998], ["Ga", 0.3348, 0.1705, 0.0003], ["Ga", 0.5013, 0.4977, 0.0], ["Ga", 0.6692, 0.8318, 0.9994], ["Ga", 0.5017, 0.9988, 0.0009], ["Ga", 0.6663, 0.3337, 0.0014], ["Ga", 0.8384, 0.6689, 0.9986], ["Ga", 0.8357, 0.1667, 0.0028], ["N", 0.1706, 0.6678, 0.0133], ["N", 0.3367, 0.002, 0.0133], ["N", 0.1653, 0.1643, 0.0149], ["N", 0.3329, 0.4981, 0.0129], ["N", 0.5032, 0.8338, 0.0141], ["N", 0.5035, 0.3359, 0.0149], ["N", 0.6703, 0.6655, 0.0134], ["N", 0.8374, 0.9989, 0.0124], ["N", 0.6681, 0.166, 0.0143], ["N", 0.835, 0.5004, 0.0132], ["N", 0.0046, 0.8329, 0.014], ["N", 0.0022, 0.3334, 0.0145], ["Ga", 0.1676, 0.6673, 0.0554], ["Ga", 0.3335, 0.0004, 0.0553], ["Ga", 0.1661, 0.1662, 0.0559], ["Ga", 0.3332, 0.4996, 0.0552], ["Ga", 0.5006, 0.8334, 0.0556], ["Ga", 0.5002, 0.334, 0.056], ["Ga", 0.6675, 0.6663, 0.0551], ["Ga", 0.8342, 0.999, 0.0552], ["Ga", 0.6663, 0.1665, 0.0562], ["Ga", 0.8335, 0.5007, 0.0553], ["Ga", 0.0005, 0.8332, 0.0554], ["Ga", 0.001, 0.3339, 0.056], ["N", 0.0, 0.5, 0.0694], ["N", 0.1667, 0.8333, 0.0694], ["N", 0.0, 0.0, 0.0694], ["N", 0.1667, 0.3333, 0.0694], ["N", 0.3333, 0.6667, 0.0694], ["N", 0.3333, 0.1667, 0.0694], ["N", 0.5, 0.5, 0.0694], ["N", 0.6667, 0.8333, 0.0694], ["N", 0.5, 0.0, 0.0694], ["N", 0.6667, 0.3333, 0.0694], ["N", 0.8333, 0.6667, 0.0694], ["N", 0.8333, 0.1667, 0.0694], ["Ga", 0.0, 0.5, 0.1113], ["Ga", 0.1667, 0.8333, 0.1113], ["Ga", 0.0, 0.0, 0.1113], ["Ga", 0.1667, 0.3333, 0.1113], ["Ga", 0.3333, 0.6667, 0.1113], ["Ga", 0.3333, 0.1667, 0.1113], ["Ga", 0.5, 0.5, 0.1113], ["Ga", 0.6667, 0.8333, 0.1113], ["Ga", 0.5, 0.0, 0.1113], ["Ga", 0.6667, 0.3333, 0.1113], ["Ga", 0.8333, 0.6667, 0.1113], ["Ga", 0.8333, 0.1667, 0.1113], ["N", 0.1667, 0.6667, 0.125], ["N", 0.3333, 1.0, 0.125], ["N", 0.1667, 0.1667, 0.125], ["N", 0.3333, 0.5, 0.125], ["N", 0.5, 0.8333, 0.125], ["N", 0.5, 0.3333, 0.125], ["N", 0.6667, 0.6667, 0.125], ["N", 0.8333, 1.0, 0.125], ["N", 0.6667, 0.1667, 0.125], ["N", 0.8333, 0.5, 0.125], ["N", 0.0, 0.8333, 0.125], ["N", 1.0, 0.3333, 0.125], ["Ga", 0.1667, 0.6667, 0.167], ["Ga", 0.3333, 1.0, 0.167], ["Ga", 0.1667, 0.1667, 0.167], ["Ga", 0.3333, 0.5, 0.167], ["Ga", 0.5, 0.8333, 0.167], ["Ga", 0.5, 0.3333, 0.167], ["Ga", 0.6667, 0.6667, 0.167], ["Ga", 0.8333, 1.0, 0.167], ["Ga", 0.6667, 0.1667, 0.167], ["Ga", 0.8333, 0.5, 0.167], ["Ga", 0.0, 0.8333, 0.167], ["Ga", 1.0, 0.3333, 0.167], ["N", 0.0, 0.5, 0.1807], ["N", 0.1667, 0.8333, 0.1807], ["N", 0.0, 0.0, 0.1807], ["N", 0.1667, 0.3333, 0.1807], ["N", 0.3333, 0.6667, 0.1807], ["N", 0.3333, 0.1667, 0.1807], ["N", 0.5, 0.5, 0.1807], ["N", 0.6667, 0.8333, 0.1807], ["N", 0.5, 0.0, 0.1807], ["N", 0.6667, 0.3333, 0.1807], ["N", 0.8333, 0.6667, 0.1807], ["N", 0.8333, 0.1667, 0.1807], ["Ga", 0.0, 0.5, 0.2226], ["Ga", 0.1667, 0.8333, 0.2226], ["Ga", 0.0, 0.0, 0.2226], ["Ga", 0.1667, 0.3333, 0.2226], ["Ga", 0.3333, 0.6667, 0.2226], ["Ga", 0.3333, 0.1667, 0.2226], ["Ga", 0.5, 0.5, 0.2226], ["Ga", 0.6667, 0.8333, 0.2226], ["Ga", 0.5, 0.0, 0.2226], ["Ga", 0.6667, 0.3333, 0.2226], ["Ga", 0.8333, 0.6667, 0.2226], ["Ga", 0.8333, 0.1667, 0.2226], ["N", 0.1667, 0.6667, 0.2363], ["N", 0.3333, 1.0, 0.2363], ["N", 0.1667, 0.1667, 0.2363], ["N", 0.3333, 0.5, 0.2363], ["N", 0.5, 0.8333, 0.2363], ["N", 0.5, 0.3333, 0.2363], ["N", 0.6667, 0.6667, 0.2363], ["N", 0.8333, 1.0, 0.2363], ["N", 0.6667, 0.1667, 0.2363], ["N", 0.8333, 0.5, 0.2363], ["N", 0.0, 0.8333, 0.2363], ["N", 1.0, 0.3333, 0.2363], ["H", 0.3333, 1.0, 0.2582], ["H", 0.1667, 0.1667, 0.2582], ["H", 0.3333, 0.5, 0.2582], ["H", 0.5, 0.8333, 0.2582], ["H", 0.6667, 0.6667, 0.2582], ["H", 0.6667, 0.1667, 0.2582], ["H", 0.8333, 0.5, 0.2582], ["H", 0.0, 0.8333, 0.2582], ["H", 1.0, 0.3333, 0.2582], ["O", 0.2717, 0.7645, 0.6864], ["Ge", 0.5294, 0.9555, 0.8068], ["Mg", 0.7252, 0.7174, 0.7319], ["O", 0.7554, 0.148, 0.7292], ["O", 0.4854, 0.6455, 0.9109], ["O", 0.1002, 0.644, 0.742], ["O", 0.3688, 0.4929, 0.8069], ["O", 0.2056, 0.8524, 0.8036], ["O", 0.0059, 0.4963, 0.6415], ["O", 0.0546, 0.1183, 0.9026], ["O", 0.5199, 0.0942, 0.6925], ["O", 0.1278, 0.6027, 0.8396], ["O", 0.2406, 0.6735, 0.903], ["O", 0.8479, 0.1598, 0.8687], ["O", 0.6251, 0.99, 0.8381], ["O", 0.2664, 0.3084, 0.7556], ["Mg", 0.5677, 0.5727, 0.7915], ["O", 0.9406, 0.7113, 0.8471], ["O", 0.694, 0.1962, 0.9119], ["Ge", 0.8684, 0.714, 0.6735], ["Mg", 0.3318, 0.8306, 0.9358], ["O", 0.1765, 0.8459, 0.6384], ["O", 0.5754, 0.5182, 0.7431], ["Ge", 0.2269, 0.378, 0.785], ["O", 0.4392, 0.6807, 0.8575], ["Ge", 0.0944, 0.7442, 0.8309], ["Mg", 0.3935, 0.1547, 0.7059], ["O", 0.9298, 0.9835, 0.6422], ["O", 0.0376, 0.9882, 0.9601], ["O", 0.413, 0.5813, 0.6858], ["O", 0.3429, 0.1914, 0.6406], ["Ge", 0.6035, 0.0202, 0.7118], ["O", 0.0979, 0.445, 0.7023], ["Ge", 0.9382, 0.6116, 0.7595], ["O", 0.8537, 0.9391, 0.7394], ["O", 0.2095, 0.9075, 0.8544], ["Ge", 0.0344, 0.063, 0.8085], ["Ge", 0.1354, 0.5023, 0.7403], ["O", 0.892, 0.4963, 0.8874], ["O", 0.8271, 0.6517, 0.6388], ["Ge", 0.7866, 0.9231, 0.7739], ["O", 0.21, 0.3648, 0.6437], ["O", 0.4664, 0.445, 0.8614], ["O", 0.1365, 0.2566, 0.8126], ["Ge", 0.2843, 0.022, 0.8232], ["O", 0.0312, 0.8367, 0.9086], ["Mg", 0.8202, 0.1338, 0.8279], ["O", 0.6987, 0.6835, 0.6879], ["Ge", 0.7268, 0.3545, 0.8919], ["O", 0.2298, 0.0038, 0.729], ["Mg", 0.2237, 0.5534, 0.6704], ["O", 0.3229, 0.1777, 0.9075], ["Mg", 0.0868, 0.5171, 0.8819], ["O", 0.1786, 0.8355, 0.9594], ["O", 0.473, 0.9809, 0.639], ["O", 0.6231, 0.7842, 0.6396], ["O", 0.368, 0.6895, 0.9602], ["Ge", 0.8529, 0.4432, 0.6613], ["O", 0.659, 0.0034, 0.7796], ["Ge", 0.3419, 0.3321, 0.6569], ["O", 0.6283, 0.2525, 0.862], ["O", 0.4893, 0.2309, 0.7439], ["Mg", 0.1798, 0.1612, 0.9368], ["O", 0.965, 0.6085, 0.796], ["Mg", 0.3111, 0.6296, 0.8224], ["Ge", 0.0112, 0.2249, 0.8844], ["O", 0.6606, 0.814, 0.9603], ["O", 0.6138, 0.4022, 0.9062], ["O", 0.5008, 0.5113, 0.96], ["Mg", 0.6326, 0.2819, 0.8192], ["Mg", 0.8131, 0.2079, 0.7692], ["O", 0.8094, 0.2857, 0.8081], ["Ge", 0.9253, 0.2739, 0.7084], ["O", 0.5969, 0.4036, 0.7935], ["O", 0.6962, 0.3384, 0.6409], ["O", 0.3617, 0.3088, 0.693], ["O", 0.9838, 0.3282, 0.7452], ["Ge", 0.3154, 0.8336, 0.6525], ["O", 0.0012, 0.0177, 0.8449], ["Ge", 0.0222, 0.8317, 0.9455], ["Mg", 0.8413, 0.8105, 0.8381], ["Mg", 0.3873, 0.4547, 0.7222], ["O", 0.6385, 0.3036, 0.9618], ["O", 0.7949, 0.4377, 0.7509], ["O", 0.1903, 0.0675, 0.795], ["Mg", 0.2844, 0.3394, 0.8428], ["O", 0.7314, 0.7178, 0.8775], ["Mg", 0.9886, 0.4588, 0.8105], ["Ge", 0.5117, 0.6681, 0.9475], ["O", 0.8166, 0.3005, 0.6841], ["Ge", 0.9995, 0.3374, 0.9479], ["O", 0.4906, 0.9058, 0.9014], ["O", 0.318, 0.6837, 0.6378], ["Ge", 0.6169, 0.3928, 0.7561], ["O", 0.1398, 0.3699, 0.8651], ["O", 0.9658, 0.1587, 0.6899], ["O", 0.5006, 0.4893, 0.6418], ["Ge", 0.4101, 0.7306, 0.8915], ["O", 0.4646, 0.0783, 0.8092], ["O", 0.6472, 0.6827, 0.825], ["Mg", 0.6355, 0.1461, 0.6581], ["O", 0.0026, 0.344, 0.9112], ["O", 0.4115, 0.7857, 0.7974], ["O", 0.7934, 0.1354, 0.639], ["Ge", 0.8454, 0.047, 0.6638], ["Ge", 0.5589, 0.6496, 0.664], ["O", 0.8263, 0.1917, 0.9614], ["O", 0.1399, 0.4776, 0.7838], ["Ge", 0.575, 0.623, 0.8588], ["Mg", 0.6379, 0.0612, 0.8776], ["O", 0.9888, 0.8654, 0.6879], ["Mg", 0.2977, 0.144, 0.7601], ["O", 0.8696, 0.5642, 0.6872], ["O", 0.8754, 0.6872, 0.9599], ["O", 0.3323, 0.216, 0.9642], ["Mg", 0.4557, 0.2743, 0.8771], ["O", 0.3239, 0.1749, 0.8443], ["O", 0.3177, 0.5727, 0.7418], ["O", 0.6335, 0.7522, 0.7671], ["O", 0.1189, 0.2911, 0.961], ["O", 0.6794, 0.9673, 0.6834], ["Mg", 0.0204, 0.9238, 0.7266], ["Mg", 0.8802, 0.6756, 0.8873], ["Mg", 0.1523, 0.0254, 0.8811], ["Mg", 0.4797, 0.3273, 0.9378], ["O", 0.905, 0.1019, 0.7911], ["O", 0.0116, 0.4869, 0.9615], ["O", 0.8943, 0.8815, 0.7972], ["O", 0.5176, 0.0089, 0.9601], ["Mg", 0.2626, 0.842, 0.7227], ["Ge", 0.6588, 0.1672, 0.9483], ["O", 0.4673, 0.8923, 0.7321], ["Mg", 0.4599, 0.7551, 0.7585], ["O", 0.9032, 0.7301, 0.744]]}, "definitions": "The barrier for holes is the channel's valence edge less the insulator's, and that for electrons is the insulator's conduction edge less the channel's. By our own rule, the glass's valence edge passes over one filled level for every 20 anions, which in oxides usually puts it 0.2 to 0.7 eV under the highest, and with nitrogen can put it further. Its conduction edge passes over up to as many empty levels that are spread over fewer than ten atoms.", "run_times": ["r²SCAN and HSE06 on the channel's crystal (4 atoms): 11 s on 16 vCPUs (Intel Xeon).", "melt, quench and vibrations of the glass with PET-MAD, 6 runs (120 atoms): 2,277 to 2,876 s each on 4 vCPUs (AMD EPYC).", "r²SCAN relaxation of the glass in the DFT code, 6 runs (120 atoms): 166 to 656 s each on 16 vCPUs (AMD EPYC, Intel Xeon).", "levels of the glass in the DFT code, once with HSE06 and twice with dielectric-dependent PBE0, 6 runs (120 atoms): 335 to 704 s each on 16 vCPUs (AMD EPYC).", "melt and quench of the insulator on the channel with PET-MAD, 10 runs (302 atoms): 1,591 to 2,232 s each on 16 vCPUs (AMD EPYC).", "r²SCAN relaxation of the stack in the DFT code, 10 runs (392 atoms): 380 to 859 s each on 16 vCPUs (AMD EPYC, Intel Xeon)."]}